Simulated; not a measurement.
{"formula": "K3Mg2PaSe6", "space_group": "C2/m", "property": "orbital make-up of the electronic states", "method": {"name": "r²SCAN+rVV10, with Löwdin's projections of the states", "program": "our DFT code", "known_error": "In our tests on 61 crystals, our DFT code and VASP agreed within 0.05 eV on a centre and 1 point on a share nine times in ten, but another choice of orbitals often changes a share by 10 to 60% of itself, and typically moves a centre by 0.1 eV, or by 0.3 for an early metal's d and 0.7 for a metal's p."}, "notes": ["Our DFT code projects the states on free atoms' orbitals, made orthogonal by Löwdin's method, and our own script averages over energy, so counts and shares are approximate.", "A shell's centre is the mean energy of the middle 80% of its filled states, over all its element's atoms, and its marks are the means around their 10% and 90% points. Its count includes its share of the bonds, so a formally empty shell has one too.", "Energies are from the valence-band top, and states are counted down to −12 eV, or −17 for K 3p, Pa 6d and Se 4p. A shell may have gaps between its marks, so its centre is a mean and needn't be a level. Weight in a distant band can pull a mark far out, and the centre too.", "In reality the 5f states of Pa are much changed by spin–orbit coupling and by correlation, which are left out, so their figures are only a rough guide.", "The shares of the highest filled and the lowest empty state are means over any states that are degenerate with them. Those within 0.3 eV can differ, since a flatter band nearby can outweigh that state.", "The rest of the states lies in shells that aren't named, such as most elements' outer s, or in no orbital, as between the atoms. Most metals' empty p shells aren't projected on, so their neighbours' counts and shares take in part of that weight.", "The d shell of Pa is wide enough to take in part of the neighbours' states, so its weight in the filled states can be too high.", "These states are calculated without spin–orbit coupling, which would split Se 4p.", "The remaining notes are on the crystal's structure and ground state.", "Few compounds of Pa have been made, so a missing competing phase is likelier than usual.", "The gap in r²SCAN+rVV10 is typically 20 to 30% too narrow, by our tests.", "With spin–orbit coupling a gap in r²SCAN+rVV10 is usually too narrow, so it needn't be nearer the real one than the gap without."], "values": {"filled_shells": {"K 3p": {"electrons_per_atom": 6.0, "centre_eV": -13.06, "lower_mark_eV": -13.2, "upper_mark_eV": -12.8}, "Pa 6d": {"electrons_per_atom": 2.7, "centre_eV": null, "lower_mark_eV": null, "upper_mark_eV": -1.2}, "Pa 5f": {"electrons_per_atom": 1.7, "centre_eV": -0.75, "lower_mark_eV": -2.4, "upper_mark_eV": -0.3}, "Se 4p": {"electrons_per_atom": 5.0, "centre_eV": -1.35, "lower_mark_eV": -2.8, "upper_mark_eV": -0.3}}, "shares_within_0.3_eV_of_the_valence_band_top_percent": {"Se 4p": 89, "Pa 5f": 8, "the rest": 2}, "shares_within_0.3_eV_of_the_conduction_band_bottom_percent": {"Pa 5f": 95, "Se 4p": 3, "the rest": 2}, "shares_of_the_highest_filled_state_percent": {"Se 4p": 98, "the rest": 1}, "shares_of_the_lowest_empty_state_percent": {"Pa 5f": 99, "the rest": 1}}, "structure": {"cell": {"a": 7.012, "b": 12.148, "c": 7.912, "beta": 107.15}, "sites": [["K", "2a", 0, 0, 0], ["K", "4g", 0, 0.3317, 0], ["Mg", "4h", 0, 0.1665, 0.5], ["Pa", "2d", 0, 0.5, 0.5], ["Se", "4i", 0.2341, 0, 0.7014], ["Se", "8j", 0.2336, 0.3334, 0.7008]], "relaxed_in": "r²SCAN+rVV10", "starting_structure": "a calculated one from the Alexandria database"}, "ground_state": {"method": "r²SCAN+rVV10", "program": "our DFT code", "energy_above_hull_meV_per_atom": 0, "magnetic_order": "none"}, "notes_on_the_results": {"notes": ["Part of Pa 6d lies far down, among the s bands, which pull its lower mark down to −11.5 eV, and can pull its centre too, which comes out at −3.63 eV, so neither is given as a value.", "The highest energy at which K 3p holds most of the states is −12.94 eV, and the next band begins 0.70 eV above that."]}, "run_times": {"this_property": ["Our DFT code, r²SCAN+rVV10 single point with density of states (12 atoms, 100 k-points, 800-point k-mesh for the density of states): 62 s on 16 vCPUs (Intel Xeon)."]}}